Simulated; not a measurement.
{"formula": "LiVO(PO4)", "space_group": "P-1", "property": "magnetic ground state among collinear orders", "method": {"name": "r²SCAN+U (U = 1 eV on V)", "program": "dft", "known_error": "On oxides and halides with a U in our tests, it told rightly whether a magnet has a net moment or is an antiferromagnet in 158 of 184, missed measured ordered moments by 0.3 μB on average, and gave an order to 10 of 11 that really have none. Its competing phases and elements may have used any of our builds. Put on one zero, their energies agreed within 0.13 meV per atom in nine of ten, but about one magnetic run in fifty ended in another state."}, "notes": ["The moments are spins alone, and a site's is that within a sphere whose radius is about 0.4 of its atom's shortest bond.", "A label such as V1 counts that element's sites, in the structure's order.", "A U can give moments to a compound with one d electron that really has none, as it does the metal SrVO₃, and VO₂, whose ions really pair."], "caution": "Some of these results are doubtful; see the notes after them.", "structure": {"cell": {"a": 6.833, "b": 7.123, "c": 7.823, "alpha": 90.01, "beta": 88.63, "gamma": 62.93}, "sites": [["Li", "2i", 0.1904, 0.3191, 0.4298], ["Li", "2i", 0.2943, 0.7898, 0.0721], ["V", "2i", 0.2508, 0.5292, 0.7661], ["V", "2i", 0.2553, 0.0256, 0.7368], ["P", "2i", 0.2322, 0.7418, 0.4079], ["P", "2i", 0.2701, 0.2526, 0.0933], ["O", "2i", 0.0544, 0.4126, 0.1793], ["O", "2i", 0.0706, 0.85, 0.2633], ["O", "2i", 0.1454, 0.6167, 0.5241], ["O", "2i", 0.2437, 0.0811, 0.9913], ["O", "2i", 0.2268, 0.7589, 0.8326], ["O", "2i", 0.2676, 0.2415, 0.674], ["O", "2i", 0.2674, 0.9032, 0.5131], ["O", "2i", 0.3672, 0.3642, 0.9745], ["O", "2i", 0.423, 0.157, 0.2452], ["O", "2i", 0.4435, 0.5903, 0.3133]], "relaxed_in": "r²SCAN+U (U = 1 eV on V)", "starting_structure": "a calculated one from the Materials Project"}, "values": {"magnetic_order": "antiferromagnetic", "kind_of_order_is_decided_in_this_method": true, "net_moment_μB_per_formula_unit": 0.0, "site_moments_μB": {"V1": [0.74, -0.74], "V2": [0.74, -0.74], "O5": [0.1, -0.1], "O6": [0.1, -0.1]}, "list_of_orders": [{"order": "the ground state's order (spins opposed in none of the V1–V2 pairs at 3.56 Å, none at 3.58 Å, all of the V2–V2 pairs at 4.83 Å, all of the V1–V1 pairs at 4.95 Å and all at 5.10 Å)", "energy_meV_per_magnetic_atom": -0.7}, {"order": "spins opposed in none of the V1–V2 pairs at 3.56 Å, none at 3.58 Å, all of the V2–V2 pairs at 4.83 Å, none of the V1–V1 pairs at 4.95 Å and none at 5.10 Å", "energy_meV_per_magnetic_atom": -0.7}, {"order": "spins opposed in none of the V1–V2 pairs at 3.56 Å, all at 3.58 Å, none of the V2–V2 pairs at 4.83 Å, none of the V1–V1 pairs at 4.95 Å and all at 5.10 Å", "energy_meV_per_magnetic_atom": -0.5}, {"order": "parallel spins", "energy_meV_per_magnetic_atom": 0}, {"order": "spins opposed in all of the V1–V2 pairs at 3.56 Å, all at 3.58 Å, all of the V2–V2 pairs at 4.83 Å, all of the V1–V1 pairs at 4.95 Å and all at 5.10 Å", "energy_meV_per_magnetic_atom": 0.6}]}, "ground_state": {"method": "r²SCAN+U", "program": "dft", "energy_above_hull_meV_per_atom": 11}, "notes_on_the_results": {"notes": ["By their coarse meshes of k-points, the list's energies can be several meV off.", "The crystal lies 11 meV per atom above another structure of this formula, one from the Materials Project in space group Pnma.", "Spins are parallel out to 3.58 Å, and opposed in all of the V2–V2 pairs at 4.83 Å and in all of the V1–V1 pairs at 4.95 Å. The spins form alternating (001) layers, 3.9 Å apart. The pairs that O bridges at over 140° are V–O–V at 3.56 Å (140°) and 3.58 Å (143°), all parallel.", "This is the lowest state found from 35 collinear starts. The list's distances and energies, per V, are from rougher runs with fewer k-points, on the structure relaxed from parallel spins. With the full k-points, and relaxed only where that promised a gain, this state lies 0.7 meV per V below parallel spins. Relaxing this order promised next to no gain, so its structure is the one to which the parallel start relaxed. The list leaves out further states, from −0.3 up.", "The electrons with a U may settle in several states, and this is the lowest that a search found in this cell."]}}